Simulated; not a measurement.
{"case": "Zn in place of Ga at the interface of TiN(111) on GaN(10-10)", "method": "The results below are calculated by density functional theory, and not measured. Each follows the name of its functional. The learned potential PET-MAD relaxed 81 starting structures. From its lowest and displacements of the best, r²SCAN in our DFT code (PAW, 500 eV, Gaussian smearing of 0.1 eV) relaxed 15 to 0.02 eV/Å on a shifted 4×4 k-mesh, and gave the listed sites' values on 8×8. The slab has a dipole correction. Its two ends are held, at the distance that PET-MAD's relaxation or else the clean cell gave, unless r²SCAN's stress across it was over 0.3 GPa and so reset that. HSE06, also in our DFT code, ran on the whole cell at r²SCAN's structures. Its value is its difference from r²SCAN on 5×5, added to r²SCAN's. Taking that on 4×4 instead moves the energies and shifts that are given by up to 0.02 eV. For 3 of HSE06's sites our DFT code warned that a state with a gap or unpaired electrons might lie lower, which wasn't pursued. Band edges are the bulk crystal's in the same functional, placed in the cell by the potential at its atoms. For the lower density, only each region's lowest site, and any undistorted rival of a distorted one, were relaxed again by r²SCAN in a wider cell, with spin where they had it and values on 3×3. The meshes leave a change of under about 0.03 eV between the densities unresolved. A site has spin only where a moment is given. Nothing has spin–orbit coupling.", "check_against_measurements": "Too few measurements were found to check this method on compounds: r²SCAN missed 5 measured shifts of the barrier, all but one by hydrogen at an unknown density, by 0.06 eV (root mean square), against 0.14 eV for guessing no change. At contacts on Si and Ge the same method failed its checks of both segregation energies and shifts. No measurement tested a segregation or partition energy at a contact on a compound, which site is lowest, the barriers themselves, or any value in HSE06 or at the lower density.", "numerical_checks": "In 24 cases at contacts, r²SCAN single points in VASP came within 0.08 eV of our DFT code's for one segregation energy each and any shift, and a finer k-mesh moved those by up to 0.04 eV. A longer search found no lower site for that energy but for a form of Se in Si that only a dense sheet can take. A slab thinner by a fifth moved four dopants' energies at one contact by up to 0.07 eV from the semiconductor's interior and 0.13 eV from the metal's.", "limits": "This is one ordered interface at 0 K, with one dopant atom in each cell. It has no steps, dislocations, vacancies, clusters or second phases, which can dominate a real sample, and nothing tests whether so much of the dopant would dissolve.", "interface": "Calculated figures here are r²SCAN's, unless another method is named. TiN (rock salt, space group Fm-3m, with a = 4.23 Å before straining) is laid with its (111) face on GaN(10-10), and its [−1 −1 2] direction along the semiconductor's [0 0 0 1]. The semiconductor has r²SCAN's own lattice, and the contact is strained to fit it, by +0.0% along that direction and +6.4% across it. That leaves it under a mean tension of 10.9 GPa, which a relaxed film lacks. That stress lowers a dopant's energy inside the contact by about 0.34 eV for each 5 Å³ that it adds, and does the opposite for one that shrinks the crystal. This orientation was picked because it fits a small cell, and needn't be the one in which a real film grows. The GaN ends in a plane of 2 Ga and 2 N. The next plane has 4 N and 2 Ti, and the one over it 2 Ti. At the interface, 2 Ti lie off the contact's own sites, and are counted with it. The bonds from the semiconductor to the contact, up to 1.2 times the sum of the covalent radii, are 2 Ga–N of 1.97 Å and 2 N–Ti of 1.97 Å. The slab has 23 Å of the semiconductor under 17 Å of the contact. The contact's far face is held on the strained crystal's sites, and is bare. Hydrogen closes every bond of the semiconductor's far face. The learned potential PET-MAD searched over where the contact begins and how the two lie, and r²SCAN relaxed 2 of its lowest structures. The lowest of those was taken, with chemical potentials in the middle of their range. Short anneals with that potential then found no lower arrangement of the same atoms. The search may have missed a lower structure, and kept only abrupt ones, so any mixing or further reaction of the two crystals is left out. The structure wasn't compared with a measured one.", "definitions": "The segregation energy is that of the cell with Zn on the lowest site found at the interface, less that with it on the lowest found in one side's interior, both in place of Ga. It is negative where the dopant prefers the interface, which reaches from about 4.0 Å under the boundary to 4.1 Å over it. The boundary is the height at which GaN, below, meets TiN. The energies in sites count from that lowest site at the interface. Every cell is neutral and has one dopant, so in an interior too the dopants form a sheet. Its carriers can pass to the other side, 1 to 2 nm away, so that reference isn't a bulk crystal's at a set Fermi level. The shift is the doped cell's barrier for electrons less the clean cell's, from the electrostatic potential at the deep atoms of each side, so that it includes any band bending in the first 1 to 2 nm. The barrier for holes changes by as much the other way. A barrier lies between the Fermi level and a band edge of bulk GaN, and is negative where the Fermi level is in that band. Zn was also tried in place of Ti, with DFT only where the potential put that near the lowest. Sites that replace different atoms are compared at the chemical potentials that the crystals GaN and TiN set. It wasn't tried in place of N or as an interstitial, where it may lie lower.", "warnings": ["Inside GaN the dopant trades some charge with TiN, which lowers that reference by an amount that depends on its depth and density.", "Some of these results are doubtful; see the notes after them."], "dopant_density_in_1e14_per_cm2": 3.03, "segregation_energy_eV": {"from the interior of GaN": {"r2SCAN": -1.55, "HSE06": -2.0}}, "electron_barrier_shift_eV": {"r2SCAN": 0.65, "HSE06": 0.73}, "lowest_site_at_the_interface": {"relaxed_in": "r2SCAN", "place": "the first atomic layer of GaN", "sort": "in place of Ga", "height_over_the_boundary_A": -1.0, "neighbours": "4 N at 1.96 to 2.18 Å and 1 Ti at 2.77 Å", "replaces_atom": 65}, "barriers_eV": {"r2SCAN": {"clean": {"for electrons": 0.66, "for holes": 1.69}, "doped": {"for electrons": 1.31, "for holes": 1.04}}, "HSE06": {"clean": {"for electrons": 0.93, "for holes": 2.27}, "doped": {"for electrons": 1.66, "for holes": 1.54}}}, "at_a_lower_density_in_r2SCAN": {"dopant_density_in_1e14_per_cm2": 0.76, "segregation_energy_eV": {"from the interior of GaN": -1.13}, "electron_barrier_shift_eV": 0.16, "neighbours_at_the_interface": "4 N at 1.98 to 2.11 Å and 1 Ti at 2.74 Å"}, "sites": [{"relaxed_in": "r2SCAN", "place": "the interior of GaN", "sort": "in place of Ga", "height_over_the_boundary_A": -12.0, "neighbours": "4 N at 2.00 to 2.02 Å", "replaces_atom": 39, "counts_as_the_interface": false, "energy_eV": {"r2SCAN": 1.55, "HSE06": 2.0}, "raises_the_upper_ends_levels_against_the_lowers_by_eV": {"r2SCAN": -1.66}}, {"relaxed_in": "r2SCAN", "place": "the sixth atomic layer of GaN", "sort": "in place of Ga", "height_over_the_boundary_A": -7.4, "neighbours": "4 N at 1.99 to 2.01 Å", "replaces_atom": 45, "counts_as_the_interface": false, "energy_eV": {"r2SCAN": 1.42}, "raises_the_upper_ends_levels_against_the_lowers_by_eV": {"r2SCAN": -1.63}}, {"relaxed_in": "r2SCAN", "place": "the third atomic layer of GaN", "sort": "in place of Ga", "height_over_the_boundary_A": -3.7, "neighbours": "4 N at 1.99 to 2.13 Å", "replaces_atom": 61, "counts_as_the_interface": true, "energy_eV": {"r2SCAN": 0.89, "HSE06": 1.02}, "electron_barrier_shift_eV": {"r2SCAN": 1.6, "HSE06": 2.18}}, {"relaxed_in": "r2SCAN", "place": "the second atomic layer of GaN", "sort": "in place of Ga", "height_over_the_boundary_A": -2.0, "neighbours": "4 N at 1.98 to 2.01 Å, 10 Ga at 3.11 to 3.22 Å and 2 Ti at 3.29 Å", "replaces_atom": 63, "counts_as_the_interface": true, "energy_eV": {"r2SCAN": 0.5}, "electron_barrier_shift_eV": {"r2SCAN": 1.01}}, {"relaxed_in": "r2SCAN", "place": "the first atomic layer of GaN", "sort": "in place of Ga", "height_over_the_boundary_A": -1.0, "neighbours": "4 N at 1.96 to 2.18 Å and 1 Ti at 2.77 Å", "replaces_atom": 65, "counts_as_the_interface": true, "energy_eV": {"r2SCAN": 0.0, "HSE06": 0.0}, "electron_barrier_shift_eV": {"r2SCAN": 0.65, "HSE06": 0.73}}], "change_in_an_electrons_potential_energy": {"about": "In r²SCAN, with the dopant on that lowest site: the median over the other atoms in slices of 4 Å, against the deep atoms of GaN.", "height_over_the_boundary_A": [-24, -22, -18, -14, -10, -6, -2, 2, 6, 10, 14, 17], "eV": [0.0, 0.0, 0.0, 0.0, 0.0, 0.0, -0.07, -0.68, -0.64, -0.66, -0.65, -0.65]}, "structures": {"about": "Cartesian positions in Å, both relaxed in r²SCAN. The doped one has the lowest site at the interface, and began with the dopant displaced on a site that was already among the lowest. Atoms count from 1.", "cell": [[3.1829, 5.1839, 0.0], [-3.1829, 5.1839, 0.0], [0.0, 0.0, 56.4434]], "boundary_z": 32.0, "held_atoms": [1, 2, 3, 4, 17, 18, 19, 20, 33, 34, 35, 36, 114, 115, 121, 122, 128, 129, 135, 136], "clean": ["Ga -0.014 0.068 7.989", "N -0.014 8.463 8.123", "Ga 1.577 2.587 9.001", "N -1.606 5.836 8.976", "Ga -1.606 5.200 10.806", "N -1.606 3.245 10.819", "Ga -0.015 7.787 11.741", "N -0.015 5.835 11.733", "Ga -0.015 5.197 13.570", "N -0.015 3.243 13.575", "Ga 1.576 7.787 14.494", "N 1.576 5.834 14.491", "Ga 1.576 5.195 16.328", "N 1.576 3.242 16.331", "Ga -0.016 2.602 17.249", "N -0.016 0.650 17.247", "Ga -0.014 5.252 7.989", "N -0.014 3.280 8.123", "Ga 1.577 7.771 9.001", "N 1.577 5.836 8.976", "Ga 1.577 5.200 10.806", "N 1.577 3.245 10.819", "Ga -0.015 2.603 11.741", "N -0.015 0.651 11.733", "Ga 3.168 5.197 13.570", "N -0.015 8.427 13.575", "Ga 1.576 2.603 14.494", "N -1.607 5.834 14.491", "Ga -1.607 5.195 16.328", "N -1.607 3.242 16.331", "Ga -0.016 7.786 17.249", "N -0.016 5.833 17.247", "H -0.014 0.525 6.500", "H -0.014 8.107 7.168", "H -0.014 5.709 6.500", "H -0.014 2.923 7.168", "Ga 3.167 5.194 19.084", "N -0.016 8.425 19.087", "Ga 1.575 2.602 20.006", "N -1.608 5.833 20.002", "Ga -1.608 5.193 21.838", "N -1.608 3.240 21.845", "Ga -0.017 7.784 22.765", "N -0.016 5.832 22.755", "Ga -0.017 5.192 24.590", "N -0.017 3.239 24.606", "Ga -0.016 5.194 19.084", "N -0.016 3.241 19.087", "Ga 1.575 7.785 20.006", "N 1.575 5.833 20.002", "Ga 1.575 5.193 21.838", "N 1.575 3.240 21.845", "Ga -0.017 2.601 22.765", "N -0.016 0.648 22.755", "Ga 3.166 5.192 24.590", "N -0.017 8.423 24.606", "Ga 1.575 7.783 25.526", "N 1.575 5.831 25.502", "Ga 1.575 5.193 27.336", "N 1.575 3.238 27.373", "Ga -0.017 2.594 28.292", "N -0.017 0.647 28.238", "Ga 3.166 5.195 30.075", "N -0.017 8.440 30.151", "Ga 1.574 2.639 31.064", "N -1.608 5.859 30.902", "Ga 1.575 2.599 25.526", "N -1.608 5.831 25.502", "Ga -1.608 5.193 27.336", "N -1.608 3.238 27.373", "Ga -0.017 7.778 28.292", "N -0.017 5.831 28.238", "Ga -0.017 5.195 30.075", "N -0.017 3.256 30.151", "Ga -1.609 2.639 31.064", "N 1.574 5.859 30.902", "N 1.574 7.679 33.033", "Ti -1.609 5.760 32.867", "N -0.018 6.796 35.579", "Ti -0.018 10.165 36.540", "N -1.610 5.834 37.813", "N -0.018 10.044 33.175", "Ti -0.018 3.217 34.173", "N 1.573 4.025 35.467", "Ti 1.574 7.513 36.571", "N -0.018 3.285 37.835", "N -0.017 4.859 33.174", "Ti -0.018 8.400 34.173", "N -1.609 4.024 35.467", "Ti -1.610 7.513 36.571", "N -0.018 8.469 37.835", "N -1.609 7.678 33.034", "Ti 1.574 5.761 32.866", "N -0.018 1.612 35.579", "Ti -0.018 4.982 36.540", "N 1.573 5.834 37.813", "Ti 1.573 4.141 39.027", "N -0.018 10.174 40.216", "Ti -0.018 3.261 41.415", "Ti -0.019 6.722 39.020", "N 1.573 7.580 40.214", "Ti -1.610 5.847 41.405", "Ti -0.018 1.538 39.020", "N -1.610 7.580 40.214", "Ti 1.573 5.847 41.405", "Ti -1.610 4.141 39.027", "N -0.019 4.991 40.216", "Ti -0.019 8.445 41.415", "N 1.573 4.122 42.607", "Ti 1.573 7.578 43.804", "N -0.019 3.252 45.011", "Ti -0.019 6.705 46.219", "N 1.572 7.578 47.360", "Ti -1.611 5.889 48.745", "N -0.019 6.749 49.943", "N -0.019 6.713 42.604", "Ti -0.019 10.167 43.797", "N -1.610 5.844 45.010", "Ti 1.572 4.111 46.214", "N -0.019 10.171 47.360", "Ti -0.020 3.297 48.745", "N 1.572 4.157 49.943", "N -0.019 1.529 42.604", "Ti -0.019 4.983 43.798", "N 1.573 5.844 45.010", "Ti -1.611 4.111 46.214", "N -0.019 4.987 47.360", "Ti -0.020 8.481 48.745", "N -1.611 4.157 49.943", "N -1.610 4.122 42.607", "Ti -1.610 7.578 43.804", "N -0.019 8.436 45.011", "Ti -0.019 1.521 46.219", "N -1.610 7.578 47.360", "Ti 1.572 5.889 48.745", "N -0.019 1.565 49.943"], "doped": ["Ga -0.014 0.068 7.858", "N -0.014 8.463 7.993", "Ga 1.577 2.587 8.870", "N -1.606 5.836 8.845", "Ga -1.599 5.198 10.675", "N -1.598 3.243 10.688", "Ga -0.006 7.785 11.611", "N -0.007 5.832 11.604", "Ga 0.000 5.193 13.441", "N 0.001 3.239 13.445", "Ga 1.593 7.782 14.364", "N 1.592 5.829 14.362", "Ga 1.598 5.188 16.200", "N 1.599 3.235 16.202", "Ga 0.008 2.595 17.121", "N 0.008 0.641 17.120", "Ga -0.014 5.252 7.858", "N -0.014 3.280 7.993", "Ga 1.577 7.771 8.870", "N 1.577 5.836 8.845", "Ga 1.584 5.198 10.675", "N 1.585 3.243 10.688", "Ga -0.006 2.601 11.611", "N -0.007 0.648 11.604", "Ga 3.183 5.193 13.441", "N 0.001 8.423 13.445", "Ga 1.593 2.598 14.364", "N -1.591 5.829 14.362", "Ga -1.585 5.188 16.200", "N -1.584 3.235 16.202", "Ga 0.009 7.778 17.121", "N 0.008 5.825 17.120", "H -0.014 0.525 6.369", "H -0.014 8.107 7.038", "H -0.014 5.709 6.369", "H -0.014 2.923 7.037", "Ga 3.197 5.184 18.957", "N 0.015 8.414 18.959", "Ga 1.607 2.590 19.878", "N -1.577 5.821 19.876", "Ga -1.570 5.179 21.713", "N -1.569 3.226 21.718", "Ga 0.022 7.770 22.637", "N 0.022 5.817 22.632", "Ga 0.028 5.174 24.467", "N 0.030 3.221 24.477", "Ga 0.014 5.184 18.957", "N 0.015 3.230 18.959", "Ga 1.607 7.774 19.879", "N 1.606 5.821 19.876", "Ga 1.613 5.179 21.713", "N 1.614 3.226 21.717", "Ga 0.023 2.586 22.637", "N 0.022 0.633 22.632", "Ga 3.211 5.175 24.467", "N 0.028 8.405 24.477", "Ga 1.621 7.764 25.396", "N 1.620 5.811 25.385", "Ga 1.626 5.171 27.218", "N 1.627 3.217 27.250", "Ga 0.033 2.576 28.170", "N 0.037 0.625 28.130", "Ga 3.234 5.139 29.947", "N 0.073 8.410 30.009", "Zn 1.633 2.599 30.919", "N -1.550 5.736 30.863", "Ga 1.621 2.582 25.402", "N -1.563 5.814 25.384", "Ga -1.557 5.167 27.215", "N -1.556 3.214 27.233", "Ga 0.039 7.760 28.171", "N 0.034 5.809 28.130", "Ga 0.031 5.139 29.948", "N 0.011 3.226 30.009", "Ga -1.548 2.607 30.889", "N 1.633 5.810 30.814", "N 1.643 7.658 32.975", "Ti -1.542 5.704 32.742", "N 0.024 6.809 35.596", "Ti 0.076 10.175 36.486", "N -1.613 5.842 37.795", "N 0.034 10.052 33.233", "Ti 0.143 3.141 34.055", "N 1.554 4.031 35.502", "Ti 1.662 7.537 36.546", "N -0.029 3.303 37.836", "N 0.059 4.870 33.229", "Ti 0.105 8.319 34.029", "N -1.625 4.033 35.503", "Ti -1.517 7.537 36.558", "N -0.031 8.488 37.835", "N -1.530 7.623 33.089", "Ti 1.639 5.713 32.729", "N 0.015 1.626 35.590", "Ti 0.071 4.996 36.499", "N 1.569 5.844 37.799", "Ti 1.546 4.149 39.025", "N -0.030 10.187 40.210", "Ti -0.025 3.269 41.402", "Ti -0.046 6.731 39.026", "N 1.563 7.592 40.209", "Ti -1.617 5.857 41.400", "Ti -0.047 1.547 39.024", "N -1.621 7.592 40.209", "Ti 1.566 5.857 41.401", "Ti -1.638 4.149 39.020", "N -0.031 5.003 40.211", "Ti -0.026 8.453 41.402", "N 1.562 4.129 42.603", "Ti 1.563 7.588 43.801", "N -0.025 3.259 45.007", "Ti -0.019 6.707 46.213", "N 1.569 7.582 47.360", "Ti -1.611 5.889 48.745", "N -0.019 6.749 49.943", "N -0.029 6.721 42.600", "Ti -0.028 10.177 43.801", "N -1.616 5.850 45.008", "Ti 1.574 4.115 46.214", "N -0.024 10.174 47.359", "Ti -0.020 3.297 48.745", "N 1.572 4.157 49.943", "N -0.029 1.537 42.601", "Ti -0.029 4.994 43.800", "N 1.567 5.850 45.008", "Ti -1.609 4.115 46.214", "N -0.024 4.990 47.359", "Ti -0.020 8.481 48.745", "N -1.611 4.157 49.943", "N -1.621 4.129 42.603", "Ti -1.620 7.588 43.801", "N -0.025 8.443 45.007", "Ti -0.019 1.523 46.214", "N -1.615 7.582 47.360", "Ti 1.572 5.889 48.745", "N -0.019 1.565 49.943"]}, "notes_on_the_results": {"warnings": ["In r²SCAN a site about halfway to the interior of GaN differs from the like site there by −0.14 eV, so that reference depends on its depth or its neighbours.", "In r²SCAN the segregation energy from GaN changes by +0.42 eV at the lower density, so the main value isn't a lone dopant's."]}, "run_times": ["r²SCAN relaxation in our DFT code, 17 runs (136 atoms): 227 to 714 s each on 16 vCPUs (AMD EPYC).", "search of the dopant's sites with the learned potential PET-MAD (136 atoms): 158 s on 16 vCPUs (AMD EPYC).", "r²SCAN single point in our DFT code, 19 runs (2 to 136 atoms): 6 to 675 s each on 16 vCPUs (AMD EPYC, Intel Xeon).", "HSE06 single point in our DFT code, 4 runs (136 atoms): 487 to 711 s each on 60 vCPUs (Intel Xeon).", "HSE06 single point in our DFT code, 4 runs (136 atoms): 333 to 378 s each on 32 vCPUs (AMD EPYC).", "r²SCAN relaxation in our DFT code, 3 runs (544 atoms): 427 to 2,758 s each on 32 vCPUs (AMD EPYC).", "r²SCAN single point in our DFT code, 3 runs (544 atoms): 574 to 1,051 s each on 60 vCPUs (AMD EPYC, Intel Xeon).", "r²SCAN band edges of a bulk crystal in our DFT code, 2 runs (4 atoms): 7 to 9 s each on 16 vCPUs (AMD EPYC).", "HSE06 band edges of a bulk crystal in our DFT code (4 atoms): 11 s on 16 vCPUs (AMD EPYC)."]}